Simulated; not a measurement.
{"formula": "Na2LiBiBr6", "space_group": "R3", "property": "effective masses", "method": {"name": "r²SCAN+rVV10 without spin–orbit coupling or phonons, as the bare bands' conductivity masses, averaged over each edge's carriers at 300 K", "program": "The DFT code and BoltzTraP2 26.3.1"}, "notes": ["A carrier's mass is the harmonic mean over directions.", "The distance to the next band is the least at one k-point, among the states within 0.1 eV of the edge.", "Spin–orbit coupling on its heavy atoms can change the masses markedly.", "Coordinates of k are in the reciprocal axes of the conventional cell.", "The remaining notes are on the crystal's structure and ground state.", "Without spin–orbit coupling, the gap in r²SCAN+rVV10 of a compound of Pb, Bi or Po can be far wider than the real one, as it is in PbTe and Bi₂Te₃.", "With spin–orbit coupling a gap in r²SCAN+rVV10 is usually too narrow, so it needn't be nearer the real one than the gap without."], "caution": "Some of these results are doubtful; see the notes after them.", "structure": {"cell": {"a": 7.072, "c": 20.725}, "sites": [["Na", "3a", 0, 0, 0], ["Na", "3a", 0, 0, 0.495], ["Li", "3a", 0, 0, 0.6681], ["Bi", "3a", 0, 0, 0.3181], ["Br", "9b", 0.0117, 0.3268, 0.5819], ["Br", "9b", 0.0015, 0.6459, 0.0707]], "relaxed_in": "r²SCAN+rVV10", "starting_structure": "a calculated one from the Alexandria database"}, "values": {"electron_mass_mₑ": 1.2, "electron_masses_by_direction_mₑ": {"in the ab plane": 0.87, "along c": 7.8}, "electron_density_of_states_mass_mₑ": 1.6, "effective_density_of_conduction_states_at_300_K_per_cm3": 5e+19, "conduction_bottom_at": "zone-boundary point k = (0, 0, 1.5)", "distance_to_the_next_conduction_band_eV": 0.31, "hole_mass_mₑ": 4.0, "hole_masses_by_direction_mₑ": {"in the ab plane": 2.8, "along c": 35}, "hole_density_of_states_mass_mₑ": 13, "effective_density_of_valence_states_at_300_K_per_cm3": 1.1e+21, "valence_top_at": "near k = (0.23, −0.21, 0.98)", "distance_to_the_next_valence_band_eV": 0.37}, "ground_state": {"method": "r²SCAN+rVV10", "program": "dft", "energy_above_hull_meV_per_atom": 15, "magnetic_order": "none"}, "notes_on_the_results": {"on_the_method": {"known_error": "We have no test on bands as narrow as its holes', whose masses depend strongly on the functional, and whose real carriers often hop as small polarons."}}, "run_times": {"this_property": ["r²SCAN+rVV10 single point with band energies, 2 runs (10 atoms, 50 k-points): 11 s (bands at 1 k-point) and 15 s (bands at 36 k-points) on 4 vCPUs (Intel Xeon).", "r²SCAN+rVV10 single point with band energies, 4 runs (10 atoms, 50 k-points): from 13 s (bands at 270 k-points) to 37 s (bands at 320 k-points) on 16 vCPUs, summing to 88 s.", "BoltzTraP2, band interpolation and Boltzmann transport (10 atoms, 6 bands, 529 irreducible k-points): 5 s on 4 vCPUs (AMD EPYC).", "Together these used 26 vCPU-minutes."]}}